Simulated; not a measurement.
{"formula": "LiBa2GaO4", "space_group": "P2_1/m", "property": "electric field gradients and quadrupole couplings", "method": {"name": "r²SCAN", "program": "dft", "known_error": "In our tests on 74 crystals, 83 quadrupole couplings of various elements lay typically 10% from the measured ones, and within 25% four times in five, though small ones can be far off."}, "notes": ["The gradients are for atoms at rest. Vzz is the tensor's principal value of largest size. A coupling is the size of eQVzz/h, for the isotope's tabulated quadrupole moment Q (Stone, IAEA, INDC(NDS)-0833, 2021). A site's number counts its element's sites in the structure's order.", "The remaining notes are on the crystal's structure and ground state.", "The gap in r²SCAN is typically 20 to 30% too narrow, by our tests."], "structure": {"cell": {"a": 6.226, "b": 5.846, "c": 7.249, "beta": 109.75}, "sites": [["Li", "2e", 0.1647, 0.25, 0.3545], ["Ba", "2e", 0.703, 0.25, 0.4193], ["Ba", "2e", 0.767, 0.25, 0.9412], ["Ga", "2e", 0.2135, 0.25, 0.793], ["O", "2e", 0.3857, 0.25, 0.0577], ["O", "2e", 0.3826, 0.25, 0.6196], ["O", "4f", 0.0142, 0.0036, 0.7362]], "relaxed_in": "r²SCAN", "starting_structure": "a guess, made by putting other elements into another crystal's structure, and relaxing or resizing it with learned potentials"}, "values": {"sites": {"Li": {"Vzz_1e21_V_per_m2": 0.4, "asymmetry": 0.11, "isotope": "7Li", "quadrupole_coupling_size_MHz": 0.386, "highest_NQR_line_MHz": 0.193}, "Ba1": {"Vzz_1e21_V_per_m2": 4.21, "asymmetry": 0.32, "isotope": "137Ba", "quadrupole_coupling_size_MHz": 24.0, "highest_NQR_line_MHz": 12.2}, "Ba2": {"Vzz_1e21_V_per_m2": -4.07, "asymmetry": 0.14, "isotope": "137Ba", "quadrupole_coupling_size_MHz": 23.2, "highest_NQR_line_MHz": 11.6}, "Ga": {"Vzz_1e21_V_per_m2": -2.43, "asymmetry": 0.04, "Vzz_axis": "towards a neighbouring O", "isotope": "69Ga", "quadrupole_coupling_size_MHz": 10.0, "highest_NQR_line_MHz": 5.02}, "O1": {"Vzz_1e21_V_per_m2": 5.97, "asymmetry": 0.04, "isotope": "17O", "quadrupole_coupling_size_MHz": 3.7, "highest_NQR_line_MHz": 1.11}, "O2": {"Vzz_1e21_V_per_m2": 6.36, "asymmetry": 0.3, "isotope": "17O", "quadrupole_coupling_size_MHz": 3.94, "highest_NQR_line_MHz": 1.16}, "O3": {"Vzz_1e21_V_per_m2": 5.22, "asymmetry": 0.19, "isotope": "17O", "quadrupole_coupling_size_MHz": 3.23, "highest_NQR_line_MHz": 0.963}}}, "ground_state": {"method": "r²SCAN", "program": "dft", "energy_above_hull_meV_per_atom": 0, "magnetic_order": "none"}, "notes_on_the_results": {"notes": ["By Löwdin's projections, Ga's p orbital along the axis of Vzz holds 0.47 electrons, and the two across it 0.47 each on average. These counts move charge from anions to cations, so they compare only between sites with like neighbours, and to about 0.03 electron. In our tests an imbalance of under 0.2 electron followed the gradient poorly."]}, "run_times": {"this_property": ["r²SCAN single point with electric field gradients (16 atoms, 160 k-points): 12 s on 16 vCPUs (Intel Xeon).", "r²SCAN single point (16 atoms, 160 k-points): 15 s on 16 vCPUs (Intel Xeon).", "Together these used 7.2 vCPU-minutes."]}}